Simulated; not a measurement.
{"formula": "BaAlSn3", "space_group": "I4mm", "property": "plasma frequency and Fermi velocity", "method": {"name": "r²SCAN", "program": "The DFT code and BoltzTraP2 26.3.1", "known_error": "In our tests on 28 metals, its plasma frequencies missed the measured ones by 13% in the median and were mostly too high, most of all in the magnets Fe and FeSn, at 1.7 and 2.6 times the measured."}, "notes": ["BoltzTraP2 interpolated the bands from 280 irreducible k-points. The sums over the Fermi surface are at 300 K, without spin–orbit coupling. The plasma frequency is Drude's, unscreened. All electrons are taken to have one mean free path λ, which isn't calculated. Correlations that make electrons heavier are left out.", "The remaining notes are on the crystal's structure and ground state.", "r²SCAN puts grey tin, the reference for Sn, about 0.1 eV per atom too far below white tin, the metal (against the real difference in Mehl et al., arXiv:2010.07168). So a metal's formation energy can be about 0.1 eV too high for each Sn atom, as our fit to measured intermetallics also finds, with a wide scatter. That changes its energy above the hull only where elemental Sn is a competing phase."], "values": {"plasma_frequency_eV": 5.53, "rms_fermi_velocity_1e5_m_per_s": 10.1, "resistivity_times_mean_free_path_1e-16_ohm_m2": 17.7, "lowest_plasma_frequency_eV": 1.55, "highest_plasma_frequency_eV": 6.69, "resistivity_times_mean_free_path_along_best_axis_1e-16_ohm_m2": 12.3, "resistivity_times_mean_free_path_along_worst_axis_1e-16_ohm_m2": 145}, "structure": {"cell": {"a": 5.334, "c": 10.448}, "sites": [["Ba", "2a", 0, 0, 0], ["Al", "2a", 0, 0, 0.3536], ["Sn", "2a", 0, 0, 0.6182], ["Sn", "4b", 0, 0.5, 0.2512]], "relaxed_in": "r²SCAN", "starting_structure": "a calculated one from the Alexandria database"}, "ground_state": {"method": "r²SCAN", "program": "dft", "energy_above_hull_meV_per_atom": 58, "magnetic_order": "none"}, "notes_on_the_results": {"notes": ["The plasma frequency is 6.69 eV in the ab plane and 1.55 along c, with a root mean square of 5.53. On their own k-mesh, these sums have 0.34 states per eV and atom at the Fermi level.", "The resistivity times λ is 12.3 × 10⁻¹⁶ Ω m² in the ab plane and 145 along c, with a harmonic mean of 17.7.", "The remaining notes are on the crystal's structure and ground state.", "The crystal's relaxation began in space group Fmm2 with 5 atoms in the primitive cell, and ended within 0.03 Å of the higher symmetry of space group I4mm."]}, "run_times": {"this_property": ["r²SCAN single point with band energies (5 atoms, 288 k-points, bands at 106 k-points): 22 s on 4 vCPUs (Intel Xeon).", "r²SCAN single point with band energies, 2 runs (5 atoms, 288 k-points): 6 s (bands at 280 k-points) and 7 s (bands at 320 k-points) on 16 vCPUs (AMD EPYC).", "BoltzTraP2, band interpolation and Boltzmann transport, 2 runs (5 atoms, 4 bands): 8 s (106 irreducible k-points) and 9 s (280 irreducible k-points) on 4 vCPUs (Intel Xeon).", "Together these used 6.1 vCPU-minutes."]}}